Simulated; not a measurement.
{"formula": "RbFe3(SeO4)2(OH)6", "space_group": "R-3m", "property": "lattice thermal conductivity", "of": {"temperature_K": 300}, "method": {"name": "the phonons' Boltzmann equation with three-phonon, four-phonon and isotope scattering but none by spins, and wave-like tunnelling between branches, on forces from r²SCAN+U", "program": "The DFT code, phono3py 4.13 and FourPhonon 1.3, with our own scripts for the force constants", "known_error": "Our test against measurement left out runs that failed such a check."}, "notes": ["An element's sites are numbered in the order in which the structure lists them.", "Wavevectors q are in the reciprocal axes of the conventional cell.", "The remaining notes are on the crystal's structure and ground state.", "In our tests on oxides, the gap in r²SCAN with a U missed measured ones by 0.5 eV on average, and was about as often too wide as too narrow.", "r²SCAN+U can choose the wrong magnetic order, or give one to a crystal that really has none."], "caution": "Some of these results are doubtful; see the notes after them.", "values": {"conductivity_W_per_m_K": null}, "structure": {"cell": {"a": 7.447, "c": 17.937}, "sites": [["Rb", "3a", 0, 0, 0], ["Fe", "9d", 0.5, 0, 0.5], ["H", "18h", 0.1392, 0.8608, 0.55], ["Se", "6c", 0, 0, 0.3089], ["O", "6c", 0, 0, 0.3998], ["O", "18h", 0.1204, 0.8796, 0.7227], ["O", "18h", 0.1265, 0.8735, 0.1408]], "relaxed_in": "r²SCAN+U (U = 2.5 eV on Fe)", "starting_structure": "a measured one from the Crystallography Open Database"}, "ground_state": {"method": "r²SCAN+U", "program": "dft", "energy_above_hull_meV_per_atom": 0, "magnetic_order": "ferrimagnetic", "kind_of_order_is_decided_in_this_method": false}, "notes_on_the_results": {"notes": ["The conductivity isn't settled, since the mesh of phonons is too coarse for it.", "The solution itself came to 2.29 W/(m K), as a mean over directions. That and the figures below may be far off, and count as no values. The force constants were fitted to the forces in 54 randomly displaced supercells, with Born charges found by perturbation theory with PBEsol+U, on the crystal as relaxed in that, with a U of 3.5 eV on Fe.", "By direction, the solution came to 2.60 W/(m K) in the plane of a and b, and 1.69 along c. These values by direction aren't settled, since the mesh of phonons is too coarse for them.", "The forces are those of the ferrimagnetic state that was calculated, at 0 K. Its spins then have less symmetry than the crystal, so the fit averages the force constants over their domains, and misses the harmonic forces by 0.7%. Heat that the spins carry is left out, and so is their scattering of phonons. That scattering would lower the lattice's part, above all where the spins are disordered. In our test at 300 K, MnF₂, MnO and MnTe, and NiO and Fe₂O₃ with a U, came out at 0.7 to 1.4 times their measured conductivities, but Cr₂O₃ at 3.4 times.", "The heat capacity is 2.42 MJ/(m³ K). In displacements as large as classical thermal motion's, the cubic forces are 18% of the harmonic ones. The strongest bonds set that figure, which says little of a loosely held atom. Over all the modes, most of which carry little heat, the phonons' widths are on average 6.8% of their frequencies, and would be 1.9% without four-phonon scattering. Four-phonon collisions make 21% of the scattering of those that carry the heat.", "Half of the heat is carried by phonons below 56 cm⁻¹, and nine tenths below 142, in a spectrum that reaches 3613 and whose widest gap runs from 1037 to 3568. Half is carried by free paths of over 27 nm, in modes that hold 0.53% of the heat capacity. Half is carried by phonons that are faster than 2.6 km/s, and half by those that live longer than 8.9 ps. These medians follow whichever modes still carry the heat, so more scattering can raise them.", "By frequency, in steps of 50 cm⁻¹ from zero, the shares of the heat are 46, 40, 5, 2, 2 and 1%, with 5% above 300. By branch, counted from the lowest at each wavevector, the first 6 carry 25, 30, 27, 1, 1 and 2%, and the other 72 together 14%.", "These are the 8 modes with the largest shares of the heat on this mesh of 225 wavevectors, each with its number of equivalent wavevectors, its frequency, speed and lifetime, and their joint share: branch 3 at q = (1/5, 0, 0), ×6, 58 cm⁻¹, 4.8 km/s, 9.2 ps, 9.0%; branch 2 at q = (1/5, 0, 0), ×6, 34 cm⁻¹, 2.8 km/s, 21 ps, 6.9%; branch 1 at q = (1/5, 0, 0), ×6, 29 cm⁻¹, 2.8 km/s, 15 ps, 4.8%; branch 2 at q = (1/5, 0, 1/3), ×6, 38 cm⁻¹, 2.6 km/s, 19 ps, 4.3%; branch 3 at q = (1/5, 0, 1/3), ×6, 63 cm⁻¹, 4.4 km/s, 6.1 ps, 4.1%; branch 3 at q = (0, 1/5, 1/3), ×6, 62 cm⁻¹, 4.4 km/s, 6.0 ps, 4.0%; branch 3 at q = (0, 0, 1/3), ×2, 23 cm⁻¹, 3.6 km/s, 38 ps, 3.9%; branch 1 at q = (1/5, 0, 1/3), ×6, 32 cm⁻¹, 2.4 km/s, 17 ps, 3.4%. The modes nearest Γ also stand for the longer waves that the mesh misses, so their shares, and those of the lowest frequencies, depend on the mesh. The four-phonon rates are sampled at random, so the lifetime and share of a mode that is scattered mostly that way can be far off.", "It would be 26% higher without four-phonon scattering, the same with one isotope of each element, and the same by relaxation times, which treat every collision as resisting the flow. Tunnelling between modes gives 20% of it, or 0.45 W/(m K), which is left out of the shares of the heat above. Our own correction for the longest sound waves, which phono3py's mesh samples poorly, gives 16% of the conductivity. In grains of 100 nm, whose walls scatter every phonon, it is 1.82 W/(m K), or 79% as much. That includes 0.45 W/(m K) of tunnelling, which was calculated again with the walls' scattering added to the modes' widths. Of the heat in those grains, tunnelling aside, half is carried below 58 cm⁻¹ and nine tenths below 199, and the lowest three branches carry 77%. Tunnelling isn't calculated again for the mean values without four-phonon scattering and with one isotope of each element, but is held at 0.45 W/(m K).", "By the fitted force constants, the lowest optical mode at Γ is 90 cm⁻¹, moving the atoms mostly perpendicular to c, with 68% of its kinetic energy on Rb, 15% on Fe and 12% on O; and the lowest mode of the waves that double the cell, at q = (1/2, 0, 1/2), is 56 cm⁻¹, moving the atoms mostly perpendicular to c, with 32% of its kinetic energy on O (19% on O2 and 12% on O3), 29% on Rb, 23% on Fe and 15% on Se. A mode can be low because its atoms are heavy, so these shares needn't show which atom is held most loosely.", "At 300 K its phonons are strongly damped. Heat then also shifts their frequencies, which is left out, and can change the value by a third or more. The widths and the four-phonon share may be too high, and the conductivity too low, since the crystal has stiff bonds, with phonons up to 3613 cm⁻¹, and where such bonds swing, as in a molecular ion, this method can overstate four-phonon scattering. Hydrogen's zero-point motion is large, and its effect on the force constants is left out. In our test, r²SCAN gave LiH 1.5 times its measured conductivity, and NaH 3 times a pressed pellet's.", "A separate calculation of its harmonic spectrum, by frozen waves, found no imaginary mode at its own wavevectors.", "The remaining notes are on the crystal's structure and ground state.", "The magnetic order is undecided, since the lowest states are too close to rank with confidence.", "The gap depends on the order: in r²SCAN+U and on the same k-points, another state, with opposed spins and no net moment, has a gap that is 0.34 eV wider.", "A non-collinear magnetic order, of which none was calculated, is likely to be lower.", "In its magnetic order, a distortion shifts atoms by up to 0.01 Å, which is averaged out in the structure that is given."]}, "run_times": {"this_property": ["Drawing of randomly displaced supercells: 2 s on 4 vCPUs (AMD EPYC).", "r²SCAN+U single point, 58 runs (spin-polarised): from 12 s (78 atoms, 4 k-points) to 57 s (130 atoms, 4 k-points) on 16 vCPUs, summing to 22 min.", "PBEsol+U single point (26 atoms, 3×3×3 k-mesh, spin-polarised): 17 s on 4 vCPUs (AMD EPYC).", "PBEsol+U single point (26 atoms, 5×5×5 k-mesh, spin-polarised): 14 s on 16 vCPUs (AMD EPYC).", "PBEsol+U relaxation (26 atoms, 3×3×3 k-mesh, spin-polarised, 7 steps): 12 s on 16 vCPUs (AMD EPYC).", "PBEsol+U single point with band energies, 2 runs (26 atoms, 5×5×5 k-mesh, spin-polarised): 18 s (bands at 23 k-points) and 34 s (bands at 80 k-points) on 16 vCPUs (AMD EPYC).", "PBEsol+U DFPT permittivity and Born charges with their ground state (26 atoms, 60 k-points, further k-points of its own for the field's response, spin-polarised): 67 s on 16 vCPUs (AMD EPYC).", "phono3py and FourPhonon, phonon Boltzmann transport with three-phonon scattering and randomly sampled four-phonon processes, after a fit of force constants to given forces (26 atoms, 225 three-phonon q-points): 4.8 min on 16 vCPUs (AMD EPYC).", "Together these used 7.9 vCPU-hours."]}}